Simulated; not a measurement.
{"formula": "CaAg4Ge2", "space_group": "Cmmm", "property": "Bader charges", "method": {"name": "r²SCAN, with Bader's analysis of the density", "program": "our DFT code", "known_error": "In our tests on over 100 crystals, our DFT code's and VASP's mean charges of an element differed by 0.01 e in the median, and by about 0.3 e at most, in perchlorates, where our DFT code's match a calculation with all the electrons."}, "notes": ["A Bader charge is not an oxidation state: in a salt it's usually smaller, and in an alloy it also counts how the atoms share the space.", "Our own script averages the atoms' charges, and gives any maximum of the density on a bond between two like atoms of a non-metal or metalloid to those atoms.", "Electrons between the atoms, as in an electride, count as an atom's unless the density has a maximum there."], "values": {"mean_charges_e": {"Ca": 1.44, "Ag": -0.14, "Ge": -0.43}, "mean_basin_volumes_Å3": {"Ca": 14.6, "Ag": 19.5, "Ge": 22.0}}, "structure": {"cell": {"a": 4.306, "b": 14.741, "c": 4.307}, "sites": [["Ca", "2a", 0, 0, 0], ["Ag", "4i", 0, 0.3165, 0], ["Ag", "4j", 0, 0.1828, 0.5], ["Ge", "4j", 0, 0.4182, 0.5]], "relaxed_in": "r²SCAN", "starting_structure": "a calculated one from the Alexandria database"}, "ground_state": {"method": "r²SCAN", "program": "our DFT code", "energy_above_hull_meV_per_atom": 42, "magnetic_order": "none"}, "run_times": {"this_property": ["Our DFT code, r²SCAN single point with Bader charges (7 atoms, 672 k-points): 27 s on 4 vCPUs (AMD EPYC)."]}}